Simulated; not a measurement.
{"series": "on Si(100)-(2×1), with one H on each dimer atom: SiMe₂L₂ binds at Si–H and loses L as HL", "what_changes": "the ligand L", "about": "These values are gathered from the members' own records, and the series may have further members that aren't given here. A pair of members is compared in the methods that have both. The methods disagree on it if two put it in opposite orders, each by more than any stated margin, and it's otherwise too close to tell if one is within that margin. Signs are counted likewise. A percentage is null where the mean size is within the margin. Agreement between methods doesn't show that they're right.", "quantities": [{"quantity": "the barrier from the lowest earlier minimum on the surface to the saddle, in eV", "methods_and_checks": ["Plane-wave PAW DFT on slabs in VASP 6.6.1, with no zero-point terms. A learned potential proposed the structures, r²SCAN+rVV10 converged them, and any other method is a single point on those. This sort of step hasn't been checked against measurements. Where 17 of our saddles' energies from the gas were set against experiments, mostly for small molecules on silicon and metals, r²SCAN+rVV10 was off by 0.38 eV on average (70% of their mean size), and too low in 16. On the same structures the error was 0.30 eV (55%) in rev-vdW-DF2, 0.28 eV (51%) in RPBE. These checks, and any counts of repeated searches, are from calculations in our DFT code, another code. On our DFT code's structures for 81 cases, VASP's barriers and energies differed from that code's by a mean 0.016 eV in r²SCAN+rVV10 (1.4% of their mean size), by 0.009 eV or less in HSE06-D3(BJ) and RPBE (under 1%), and by 0.031 eV in rev-vdW-DF2 (3%). In the 38 quickest of 64 cases that were repeated whole, r²SCAN+rVV10's values differed by a median 0.013 eV (1%). But three of those searches ended with another path or site, and had values up to fourfold, or 1.5 eV, apart. RPBE has no dispersion term, so can put a state that dispersion binds, as it does a large adsorbed molecule, far too high. The methods' agreement is therefore also counted without it. A value “on a cluster” is a hybrid's on the slab, corrected to the named method on a cluster that is cut from it, and so isn't independent of that hybrid's."], "members": [{"member": "Cl", "r²SCAN+rVV10": 1.81, "CCSD(T) on a cluster": 2.08, "HSE06-D3(BJ)": 1.78, "rev-vdW-DF2": 1.63, "RPBE": 2.37, "ωB97M-V on a cluster": 2.04}, {"member": "H", "r²SCAN+rVV10": 2.3, "CCSD(T) on a cluster": 2.62, "HSE06-D3(BJ)": 2.22, "rev-vdW-DF2": 2.09, "RPBE": 2.4, "ωB97M-V on a cluster": 2.5}, {"member": "OMe", "r²SCAN+rVV10": 1.89, "CCSD(T) on a cluster": 2.04, "HSE06-D3(BJ)": 1.78, "rev-vdW-DF2": 1.76, "RPBE": 2.18, "ωB97M-V on a cluster": 1.99}], "agreement": {"margin": 0.03, "all methods but CCSD(T) on a cluster and RPBE and ωB97M-V on a cluster": {"on_each_member's_sign": {"agree": 3, "disagree": 0}, "on_each_pair's_order": {"agree": 2, "disagree": 0, "too_close_to_tell": 1}}, "all methods": {"on_each_member's_sign": {"agree": 3, "disagree": 0}, "on_each_pair's_order": {"agree": 1, "disagree": 1, "too_close_to_tell": 1}}, "HSE06-D3(BJ) against r²SCAN+rVV10": {"on_each_member's_sign": {"agree": 3, "disagree": 0}, "on_each_pair's_order": {"agree": 2, "disagree": 0, "too_close_to_tell": 1}, "mean_difference": -0.0733, "mean_absolute_difference_as_percent_of_the_mean_size": 3.7, "mean_absolute_difference_in_changes_between_members_as_percent_of_their_mean_size": 16.3}, "rev-vdW-DF2 against r²SCAN+rVV10": {"on_each_member's_sign": {"agree": 3, "disagree": 0}, "on_each_pair's_order": {"agree": 3, "disagree": 0}, "mean_difference": -0.173, "mean_absolute_difference_as_percent_of_the_mean_size": 8.7, "mean_absolute_difference_in_changes_between_members_as_percent_of_their_mean_size": 16.3}, "CCSD(T) on a cluster against r²SCAN+rVV10": {"on_each_member's_sign": {"agree": 3, "disagree": 0}, "on_each_pair's_order": {"agree": 2, "disagree": 1}, "mean_difference": 0.247, "mean_absolute_difference_as_percent_of_the_mean_size": 12.3, "mean_absolute_difference_in_changes_between_members_as_percent_of_their_mean_size": 34.7}, "RPBE against r²SCAN+rVV10": {"on_each_member's_sign": {"agree": 3, "disagree": 0}, "on_each_pair's_order": {"agree": 1, "disagree": 1, "too_close_to_tell": 1}, "mean_difference": 0.317, "mean_absolute_difference_as_percent_of_the_mean_size": 15.8, "mean_absolute_difference_in_changes_between_members_as_percent_of_their_mean_size": 93.9}, "ωB97M-V on a cluster against r²SCAN+rVV10": {"on_each_member's_sign": {"agree": 3, "disagree": 0}, "on_each_pair's_order": {"agree": 2, "disagree": 1}, "mean_difference": 0.177, "mean_absolute_difference_as_percent_of_the_mean_size": 8.8, "mean_absolute_difference_in_changes_between_members_as_percent_of_their_mean_size": 26.5}}}, {"quantity": "the largest rise on the whole way from the reactants to the products, any desorption included, in eV", "methods_and_checks": ["Plane-wave PAW DFT on slabs in VASP 6.6.1, with no zero-point terms. A learned potential proposed the structures, r²SCAN+rVV10 converged them, and any other method is a single point on those. This sort of step hasn't been checked against measurements. Where 17 of our saddles' energies from the gas were set against experiments, mostly for small molecules on silicon and metals, r²SCAN+rVV10 was off by 0.38 eV on average (70% of their mean size), and too low in 16. On the same structures the error was 0.30 eV (55%) in rev-vdW-DF2, 0.28 eV (51%) in RPBE. These checks, and any counts of repeated searches, are from calculations in our DFT code, another code. On our DFT code's structures for 81 cases, VASP's barriers and energies differed from that code's by a mean 0.016 eV in r²SCAN+rVV10 (1.4% of their mean size), by 0.009 eV or less in HSE06-D3(BJ) and RPBE (under 1%), and by 0.031 eV in rev-vdW-DF2 (3%). In the 38 quickest of 64 cases that were repeated whole, r²SCAN+rVV10's values differed by a median 0.013 eV (1%). But three of those searches ended with another path or site, and had values up to fourfold, or 1.5 eV, apart. RPBE has no dispersion term, so can put a state that dispersion binds, as it does a large adsorbed molecule, far too high. The methods' agreement is therefore also counted without it. A value “on a cluster” is a hybrid's on the slab, corrected to the named method on a cluster that is cut from it, and so isn't independent of that hybrid's."], "members": [{"member": "Cl", "r²SCAN+rVV10": 1.81, "CCSD(T) on a cluster": 2.08, "HSE06-D3(BJ)": 1.78, "rev-vdW-DF2": 1.63, "RPBE": 2.57, "ωB97M-V on a cluster": 2.04}, {"member": "H", "r²SCAN+rVV10": 2.3, "CCSD(T) on a cluster": 2.62, "HSE06-D3(BJ)": 2.22, "rev-vdW-DF2": 2.09, "RPBE": 2.63, "ωB97M-V on a cluster": 2.5}, {"member": "OMe", "r²SCAN+rVV10": 1.89, "CCSD(T) on a cluster": 2.04, "HSE06-D3(BJ)": 1.78, "rev-vdW-DF2": 1.76, "RPBE": 2.46, "ωB97M-V on a cluster": 1.99}], "agreement": {"margin": 0.03, "all methods but CCSD(T) on a cluster and RPBE and ωB97M-V on a cluster": {"on_each_member's_sign": {"agree": 3, "disagree": 0}, "on_each_pair's_order": {"agree": 2, "disagree": 0, "too_close_to_tell": 1}}, "all methods": {"on_each_member's_sign": {"agree": 3, "disagree": 0}, "on_each_pair's_order": {"agree": 2, "disagree": 1}}, "HSE06-D3(BJ) against r²SCAN+rVV10": {"on_each_member's_sign": {"agree": 3, "disagree": 0}, "on_each_pair's_order": {"agree": 2, "disagree": 0, "too_close_to_tell": 1}, "mean_difference": -0.0733, "mean_absolute_difference_as_percent_of_the_mean_size": 3.7, "mean_absolute_difference_in_changes_between_members_as_percent_of_their_mean_size": 16.3}, "rev-vdW-DF2 against r²SCAN+rVV10": {"on_each_member's_sign": {"agree": 3, "disagree": 0}, "on_each_pair's_order": {"agree": 3, "disagree": 0}, "mean_difference": -0.173, "mean_absolute_difference_as_percent_of_the_mean_size": 8.7, "mean_absolute_difference_in_changes_between_members_as_percent_of_their_mean_size": 16.3}, "CCSD(T) on a cluster against r²SCAN+rVV10": {"on_each_member's_sign": {"agree": 3, "disagree": 0}, "on_each_pair's_order": {"agree": 2, "disagree": 1}, "mean_difference": 0.247, "mean_absolute_difference_as_percent_of_the_mean_size": 12.3, "mean_absolute_difference_in_changes_between_members_as_percent_of_their_mean_size": 34.7}, "RPBE against r²SCAN+rVV10": {"on_each_member's_sign": {"agree": 3, "disagree": 0}, "on_each_pair's_order": {"agree": 2, "disagree": 1}, "mean_difference": 0.553, "mean_absolute_difference_as_percent_of_the_mean_size": 27.7, "mean_absolute_difference_in_changes_between_members_as_percent_of_their_mean_size": 87.8}, "ωB97M-V on a cluster against r²SCAN+rVV10": {"on_each_member's_sign": {"agree": 3, "disagree": 0}, "on_each_pair's_order": {"agree": 2, "disagree": 1}, "mean_difference": 0.177, "mean_absolute_difference_as_percent_of_the_mean_size": 8.8, "mean_absolute_difference_in_changes_between_members_as_percent_of_their_mean_size": 26.5}}}, {"quantity": "the saddle's energy from the gas, in eV", "methods_and_checks": ["Plane-wave PAW DFT on slabs in VASP 6.6.1, with no zero-point terms. A learned potential proposed the structures, r²SCAN+rVV10 converged them, and any other method is a single point on those. This sort of step hasn't been checked against measurements. Where 17 of our saddles' energies from the gas were set against experiments, mostly for small molecules on silicon and metals, r²SCAN+rVV10 was off by 0.38 eV on average (70% of their mean size), and too low in 16. On the same structures the error was 0.30 eV (55%) in rev-vdW-DF2, 0.28 eV (51%) in RPBE. These checks, and any counts of repeated searches, are from calculations in our DFT code, another code. On our DFT code's structures for 81 cases, VASP's barriers and energies differed from that code's by a mean 0.016 eV in r²SCAN+rVV10 (1.4% of their mean size), by 0.009 eV or less in HSE06-D3(BJ) and RPBE (under 1%), and by 0.031 eV in rev-vdW-DF2 (3%). In the 38 quickest of 64 cases that were repeated whole, r²SCAN+rVV10's values differed by a median 0.013 eV (1%). But three of those searches ended with another path or site, and had values up to fourfold, or 1.5 eV, apart. RPBE has no dispersion term, so can put a state that dispersion binds, as it does a large adsorbed molecule, far too high. The methods' agreement is therefore also counted without it. A value “on a cluster” is a hybrid's on the slab, corrected to the named method on a cluster that is cut from it, and so isn't independent of that hybrid's."], "members": [{"member": "Cl", "r²SCAN+rVV10": 1.5, "CCSD(T) on a cluster": 1.69, "HSE06-D3(BJ)": 1.35, "rev-vdW-DF2": 1.3, "RPBE": 2.57, "ωB97M-V on a cluster": 1.64}, {"member": "H", "r²SCAN+rVV10": 2.03, "CCSD(T) on a cluster": 2.27, "HSE06-D3(BJ)": 1.82, "rev-vdW-DF2": 1.78, "RPBE": 2.63, "ωB97M-V on a cluster": 2.14}, {"member": "OMe", "r²SCAN+rVV10": 1.55, "CCSD(T) on a cluster": 1.63, "HSE06-D3(BJ)": 1.33, "rev-vdW-DF2": 1.39, "RPBE": 2.46, "ωB97M-V on a cluster": 1.57}], "agreement": {"margin": 0.03, "all methods but CCSD(T) on a cluster and RPBE and ωB97M-V on a cluster": {"on_each_member's_sign": {"agree": 3, "disagree": 0}, "on_each_pair's_order": {"agree": 2, "disagree": 0, "too_close_to_tell": 1}}, "all methods": {"on_each_member's_sign": {"agree": 3, "disagree": 0}, "on_each_pair's_order": {"agree": 2, "disagree": 1}}, "HSE06-D3(BJ) against r²SCAN+rVV10": {"on_each_member's_sign": {"agree": 3, "disagree": 0}, "on_each_pair's_order": {"agree": 2, "disagree": 0, "too_close_to_tell": 1}, "mean_difference": -0.193, "mean_absolute_difference_as_percent_of_the_mean_size": 11.4, "mean_absolute_difference_in_changes_between_members_as_percent_of_their_mean_size": 13.2}, "rev-vdW-DF2 against r²SCAN+rVV10": {"on_each_member's_sign": {"agree": 3, "disagree": 0}, "on_each_pair's_order": {"agree": 3, "disagree": 0}, "mean_difference": -0.203, "mean_absolute_difference_as_percent_of_the_mean_size": 12.0, "mean_absolute_difference_in_changes_between_members_as_percent_of_their_mean_size": 17.0}, "CCSD(T) on a cluster against r²SCAN+rVV10": {"on_each_member's_sign": {"agree": 3, "disagree": 0}, "on_each_pair's_order": {"agree": 2, "disagree": 1}, "mean_difference": 0.17, "mean_absolute_difference_as_percent_of_the_mean_size": 10.0, "mean_absolute_difference_in_changes_between_members_as_percent_of_their_mean_size": 30.2}, "RPBE against r²SCAN+rVV10": {"on_each_member's_sign": {"agree": 3, "disagree": 0}, "on_each_pair's_order": {"agree": 2, "disagree": 1}, "mean_difference": 0.86, "mean_absolute_difference_as_percent_of_the_mean_size": 50.8, "mean_absolute_difference_in_changes_between_members_as_percent_of_their_mean_size": 88.7}, "ωB97M-V on a cluster against r²SCAN+rVV10": {"on_each_member's_sign": {"agree": 3, "disagree": 0}, "on_each_pair's_order": {"agree": 2, "disagree": 1}, "mean_difference": 0.09, "mean_absolute_difference_as_percent_of_the_mean_size": 5.3, "mean_absolute_difference_in_changes_between_members_as_percent_of_their_mean_size": 22.6}}}, {"quantity": "the adsorption energy, in eV", "methods_and_checks": ["Plane-wave PAW DFT on slabs in VASP 6.6.1, with no zero-point terms. A learned potential proposed the structures, r²SCAN+rVV10 converged them, and any other method is a single point on those. This sort of step hasn't been checked against measurements. Where 17 of our saddles' energies from the gas were set against experiments, mostly for small molecules on silicon and metals, r²SCAN+rVV10 was off by 0.38 eV on average (70% of their mean size), and too low in 16. On the same structures the error was 0.30 eV (55%) in rev-vdW-DF2, 0.28 eV (51%) in RPBE. These checks, and any counts of repeated searches, are from calculations in our DFT code, another code. On our DFT code's structures for 81 cases, VASP's barriers and energies differed from that code's by a mean 0.016 eV in r²SCAN+rVV10 (1.4% of their mean size), by 0.009 eV or less in HSE06-D3(BJ) and RPBE (under 1%), and by 0.031 eV in rev-vdW-DF2 (3%). In the 38 quickest of 64 cases that were repeated whole, r²SCAN+rVV10's values differed by a median 0.013 eV (1%). But three of those searches ended with another path or site, and had values up to fourfold, or 1.5 eV, apart. RPBE has no dispersion term, so can put a state that dispersion binds, as it does a large adsorbed molecule, far too high. The methods' agreement is therefore also counted without it. A value “on a cluster” is a hybrid's on the slab, corrected to the named method on a cluster that is cut from it, and so isn't independent of that hybrid's."], "members": [{"member": "Cl", "r²SCAN+rVV10": -0.31, "CCSD(T) on a cluster": -0.39, "HSE06-D3(BJ)": -0.43, "rev-vdW-DF2": -0.34, "RPBE": 0.2, "ωB97M-V on a cluster": -0.4}, {"member": "H", "r²SCAN+rVV10": -0.27, "CCSD(T) on a cluster": -0.35, "HSE06-D3(BJ)": -0.4, "rev-vdW-DF2": -0.3, "RPBE": 0.23, "ωB97M-V on a cluster": -0.37}, {"member": "OMe", "r²SCAN+rVV10": -0.34, "CCSD(T) on a cluster": -0.41, "HSE06-D3(BJ)": -0.45, "rev-vdW-DF2": -0.37, "RPBE": 0.28, "ωB97M-V on a cluster": -0.41}], "agreement": {"margin": 0.03, "all methods but CCSD(T) on a cluster and RPBE and ωB97M-V on a cluster": {"on_each_member's_sign": {"agree": 3, "disagree": 0}, "on_each_pair's_order": {"agree": 1, "disagree": 0, "too_close_to_tell": 2}}, "all methods": {"on_each_member's_sign": {"agree": 0, "disagree": 3}, "on_each_pair's_order": {"agree": 0, "disagree": 1, "too_close_to_tell": 2}}, "HSE06-D3(BJ) against r²SCAN+rVV10": {"on_each_member's_sign": {"agree": 3, "disagree": 0}, "on_each_pair's_order": {"agree": 1, "disagree": 0, "too_close_to_tell": 2}, "mean_difference": -0.12, "mean_absolute_difference_as_percent_of_the_mean_size": 39.1, "mean_absolute_difference_in_changes_between_members_as_percent_of_their_mean_size": 28.6}, "rev-vdW-DF2 against r²SCAN+rVV10": {"on_each_member's_sign": {"agree": 3, "disagree": 0}, "on_each_pair's_order": {"agree": 2, "disagree": 0, "too_close_to_tell": 1}, "mean_difference": -0.03, "mean_absolute_difference_as_percent_of_the_mean_size": 9.8, "mean_absolute_difference_in_changes_between_members_as_percent_of_their_mean_size": 0.0}, "CCSD(T) on a cluster against r²SCAN+rVV10": {"on_each_member's_sign": {"agree": 3, "disagree": 0}, "on_each_pair's_order": {"agree": 2, "disagree": 0, "too_close_to_tell": 1}, "mean_difference": -0.0767, "mean_absolute_difference_as_percent_of_the_mean_size": 25.0, "mean_absolute_difference_in_changes_between_members_as_percent_of_their_mean_size": 14.3}, "RPBE against r²SCAN+rVV10": {"on_each_member's_sign": {"agree": 0, "disagree": 3}, "on_each_pair's_order": {"agree": 0, "disagree": 1, "too_close_to_tell": 2}, "mean_difference": 0.543, "mean_absolute_difference_as_percent_of_the_mean_size": 177.2, "mean_absolute_difference_in_changes_between_members_as_percent_of_their_mean_size": 171.4}, "ωB97M-V on a cluster against r²SCAN+rVV10": {"on_each_member's_sign": {"agree": 3, "disagree": 0}, "on_each_pair's_order": {"agree": 1, "disagree": 0, "too_close_to_tell": 2}, "mean_difference": -0.0867, "mean_absolute_difference_as_percent_of_the_mean_size": 28.3, "mean_absolute_difference_in_changes_between_members_as_percent_of_their_mean_size": 42.9}}}, {"quantity": "the reaction energy, in eV", "methods_and_checks": ["Plane-wave PAW DFT on slabs in VASP 6.6.1, with no zero-point terms. A learned potential proposed the structures, r²SCAN+rVV10 converged them, and any other method is a single point on those. This sort of step hasn't been checked against measurements. Where 17 of our saddles' energies from the gas were set against experiments, mostly for small molecules on silicon and metals, r²SCAN+rVV10 was off by 0.38 eV on average (70% of their mean size), and too low in 16. On the same structures the error was 0.30 eV (55%) in rev-vdW-DF2, 0.28 eV (51%) in RPBE. These checks, and any counts of repeated searches, are from calculations in our DFT code, another code. On our DFT code's structures for 81 cases, VASP's barriers and energies differed from that code's by a mean 0.016 eV in r²SCAN+rVV10 (1.4% of their mean size), by 0.009 eV or less in HSE06-D3(BJ) and RPBE (under 1%), and by 0.031 eV in rev-vdW-DF2 (3%). In the 38 quickest of 64 cases that were repeated whole, r²SCAN+rVV10's values differed by a median 0.013 eV (1%). But three of those searches ended with another path or site, and had values up to fourfold, or 1.5 eV, apart. RPBE has no dispersion term, so can put a state that dispersion binds, as it does a large adsorbed molecule, far too high. The methods' agreement is therefore also counted without it. A value “on a cluster” is a hybrid's on the slab, corrected to the named method on a cluster that is cut from it, and so isn't independent of that hybrid's."], "members": [{"member": "Cl", "r²SCAN+rVV10": 0.71, "CCSD(T) on a cluster": 0.58, "HSE06-D3(BJ)": 0.46, "rev-vdW-DF2": 0.58, "RPBE": 1.09, "ωB97M-V on a cluster": 0.64}, {"member": "H", "r²SCAN+rVV10": -0.25, "CCSD(T) on a cluster": -0.26, "HSE06-D3(BJ)": -0.39, "rev-vdW-DF2": -0.34, "RPBE": 0.16, "ωB97M-V on a cluster": -0.21}, {"member": "OMe", "r²SCAN+rVV10": 0.74, "HSE06-D3(BJ)": 0.45, "rev-vdW-DF2": 0.6, "RPBE": 1.15}], "agreement": {"margin": 0.03, "all methods but CCSD(T) on a cluster and RPBE and ωB97M-V on a cluster": {"on_each_member's_sign": {"agree": 3, "disagree": 0}, "on_each_pair's_order": {"agree": 2, "disagree": 0, "too_close_to_tell": 1}}, "all methods": {"on_each_member's_sign": {"agree": 2, "disagree": 1}, "on_each_pair's_order": {"agree": 2, "disagree": 0, "too_close_to_tell": 1}}, "HSE06-D3(BJ) against r²SCAN+rVV10": {"on_each_member's_sign": {"agree": 3, "disagree": 0}, "on_each_pair's_order": {"agree": 2, "disagree": 0, "too_close_to_tell": 1}, "mean_difference": -0.227, "mean_absolute_difference_as_percent_of_the_mean_size": 40.0, "mean_absolute_difference_in_changes_between_members_as_percent_of_their_mean_size": 15.2}, "rev-vdW-DF2 against r²SCAN+rVV10": {"on_each_member's_sign": {"agree": 3, "disagree": 0}, "on_each_pair's_order": {"agree": 2, "disagree": 0, "too_close_to_tell": 1}, "mean_difference": -0.12, "mean_absolute_difference_as_percent_of_the_mean_size": 21.2, "mean_absolute_difference_in_changes_between_members_as_percent_of_their_mean_size": 5.1}, "RPBE against r²SCAN+rVV10": {"on_each_member's_sign": {"agree": 2, "disagree": 1}, "on_each_pair's_order": {"agree": 2, "disagree": 0, "too_close_to_tell": 1}, "mean_difference": 0.4, "mean_absolute_difference_as_percent_of_the_mean_size": 70.6, "mean_absolute_difference_in_changes_between_members_as_percent_of_their_mean_size": 3.0}, "CCSD(T) on a cluster against r²SCAN+rVV10": {"on_each_member's_sign": {"agree": 2, "disagree": 0}, "on_each_pair's_order": {"agree": 1, "disagree": 0}, "mean_difference": -0.07, "mean_absolute_difference_as_percent_of_the_mean_size": 14.6, "mean_absolute_difference_in_changes_between_members_as_percent_of_their_mean_size": 12.5}, "ωB97M-V on a cluster against r²SCAN+rVV10": {"on_each_member's_sign": {"agree": 2, "disagree": 0}, "on_each_pair's_order": {"agree": 1, "disagree": 0}, "mean_difference": -0.015, "mean_absolute_difference_as_percent_of_the_mean_size": 11.5, "mean_absolute_difference_in_changes_between_members_as_percent_of_their_mean_size": 11.5}}}]}